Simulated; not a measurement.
{"formula": "Y3HfRu4", "space_group": "P4/mmm", "property": "electric field gradients and quadrupole couplings", "method": {"name": "r²SCAN", "program": "dft", "known_error": "In our tests on 74 crystals, 83 quadrupole couplings of various elements lay typically 10% from the measured ones, and within 25% four times in five, though small ones can be far off."}, "notes": ["The gradients are for atoms at rest. Vzz is the tensor's principal value of largest size. A coupling is the size of eQVzz/h, for the isotope's tabulated quadrupole moment Q (Stone, IAEA, INDC(NDS)-0833, 2021). A site's number counts its element's sites in the structure's order.", "Spin–orbit coupling is left out, which can move the gradients at and beside Hf. In our tests it moved some heavy elements' by next to nothing, and Bi's in Bi₂Se₃ by over half."], "caution": "Some of these results are doubtful; see the notes after them.", "values": {"sites": {"Y1": {"Vzz_1e21_V_per_m2": -0.98, "asymmetry": 0.0}, "Y2": {"Vzz_1e21_V_per_m2": -2.29, "asymmetry": 0.0}, "Hf": {"Vzz_1e21_V_per_m2": 5.81, "asymmetry": 0.0, "Vzz_axis": "along c", "isotope": "177Hf", "quadrupole_coupling_size_MHz": 474, "highest_NQR_line_MHz": 102}, "Ru1": {"Vzz_1e21_V_per_m2": 1.65, "asymmetry": 0.0, "isotope": "101Ru", "quadrupole_coupling_size_MHz": 18.3, "highest_NQR_line_MHz": 5.5}, "Ru2": {"Vzz_1e21_V_per_m2": 0.19, "asymmetry": 0.0, "isotope": "101Ru", "quadrupole_coupling_size_MHz": 2.09, "highest_NQR_line_MHz": 0.628}}}, "structure": {"cell": {"a": 3.332, "c": 13.523}, "sites": [["Y", "1a", 0, 0, 0], ["Y", "2g", 0, 0, 0.2534], ["Hf", "1b", 0, 0, 0.5], ["Ru", "2h", 0.5, 0.5, 0.1281], ["Ru", "2h", 0.5, 0.5, 0.3875]], "relaxed_in": "r²SCAN", "starting_structure": "a calculated one from the Alexandria database"}, "ground_state": {"method": "r²SCAN", "program": "dft", "energy_above_hull_meV_per_atom": 29, "magnetic_order": "none"}, "notes_on_the_results": {"notes": ["At Y1, Y2, Ru1 and Ru2, a coarser mesh of k-points may change the gradient by up to a quarter, or by 0.04 × 10²¹ V/m² where it is small."]}, "run_times": {"this_property": ["r²SCAN single point with electric field gradients (8 atoms, 2,592 k-points): 16 s on 16 vCPUs (AMD EPYC).", "r²SCAN single point with electric field gradients (8 atoms, 1,200 k-points): 30 s on 4 vCPUs (AMD EPYC).", "Together these used 6.3 vCPU-minutes."]}}